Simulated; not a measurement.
{"formula": "Ba2InAsSe5", "space_group": "Cmc2_1", "property": "spin–orbit splittings at the band edges", "method": {"name": "r²SCAN with spin–orbit coupling", "program": "dft", "known_error": "In our tests on 11 semiconductors with no atom heavier than tellurium, r²SCAN's split-off energies were typically 5% under the measured ones (in Carrier and Wei, arXiv:cond-mat/0403409), while its gaps are usually too narrow, and its spin splittings have had only one test against measurement (Sakano et al., arXiv:1205.3005)."}, "notes": ["The bands, and so the gap, were made self-consistent with spin–orbit coupling, with no atom moved.", "Coordinates of k are in the reciprocal axes of the conventional cell.", "The remaining notes are on the crystal's structure and ground state.", "The gap in r²SCAN+rVV10 is typically 20 to 30% too narrow, by our tests."], "structure": {"cell": {"a": 4.229, "b": 18.845, "c": 13.047}, "sites": [["Ba", "4a", 0, 0.1144, 0], ["Ba", "4a", 0, 0.1316, 0.3877], ["In", "4a", 0, 0.435, 0.2384], ["As", "4a", 0, 0.2229, 0.6702], ["Se", "4a", 0, 0.0443, 0.627], ["Se", "4a", 0, 0.2832, 0.0411], ["Se", "4a", 0, 0.3064, 0.3191], ["Se", "4a", 0, 0.3495, 0.6913], ["Se", "4a", 0, 0.4974, 0.9087]], "relaxed_in": "r²SCAN+rVV10", "starting_structure": "a calculated one from the Alexandria database"}, "values": {"r²SCAN_gap_without_the_coupling_eV": 1.33, "r²SCAN_gap_with_the_coupling_eV": 1.28, "valence_top_at": "near k = (0.27, 0.02, 0)", "conduction_bottom_at": "near k = (0.01, 0.95, 0.02)", "valence_spin_splitting_meV": 50, "conduction_spin_splitting_meV": 7, "conduction_spin_splitting_coefficient_α_eV_Å": 0.36}, "ground_state": {"method": "r²SCAN+rVV10", "program": "dft", "energy_above_hull_meV_per_atom": 36, "magnetic_order": "none"}, "notes_on_the_results": {"notes": ["Without the coupling, neither edge is a threefold level that lies clear of the other bands, so no split-off energy is given.", "Spins at the valence edge: the band's two branches lie 50 meV apart, with their spins along [0 1 0]. The edge is a valley away from the k-points at which time reversal makes them meet, so it has no linear coefficient. Of such points the band comes nearest to the edge at Γ, 193 meV lower, near which its branches part by 2αk, with α of 0.08 eV Å along [0 1 0] and next to nothing across it.", "Spins at the conduction edge: the band's two branches lie 7.4 meV apart. The edge lies 0.022 Å⁻¹ from the zone-boundary point k = (0, 1, 0), where time reversal makes them meet, and 1.5 meV lower than the band there. Near that point they part by 2αk, with a linear coefficient α of 0.36 eV Å along [1 0 0] and next to nothing across it. The edge's offset is partly in a direction with less splitting, and parts the levels only as 0.010 Å⁻¹ would at the largest α. The spins keep mostly to one axis, along [0 1 0]. Their component along it makes up 100% of their squared length, with each direction of k weighted by its splitting squared. Rashba's pattern makes up 50% of the spins' squared length, with the same weights."]}, "run_times": {"this_property": ["r²SCAN single point, 2 runs (18 atoms): 14 s (20 k-points) and 55 s (80 k-points) on 4 vCPUs (AMD EPYC).", "r²SCAN single point with band energies, 3 runs (18 atoms, 20 k-points): from 18 s (bands at 27 k-points) to 22 s (bands at 49 k-points) on 16 vCPUs (AMD EPYC), summing to 60 s.", "r²SCAN+SOC single point with band energies (18 atoms, 20 k-points, with a search for the band edges over many further k-points): 2.1 min on 16 vCPUs (AMD EPYC).", "Together these used 55 vCPU-minutes."]}}